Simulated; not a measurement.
{"formula": "Ho2CdS4", "space_group": "Fd-3m", "property": "electric field gradients and quadrupole couplings", "method": {"name": "r²SCAN+rVV10", "program": "our DFT code", "known_error": "In our tests on 74 crystals, 83 quadrupole couplings of various elements lay typically 10% from the measured ones, and within 25% four times in five, though small ones can be far off."}, "notes": ["The gradients are for atoms at rest. Vzz is the tensor's principal value of largest size. A coupling is the size of eQVzz/h, for the isotope's tabulated quadrupole moment Q (Stone, IAEA, INDC(NDS)-0833, 2021).", "Any hyperfine field from the 4f moments of Ho is left out.", "The remaining notes are on the crystal's structure and ground state.", "Ho is calculated as trivalent, with its 4f electrons held in the core, so their moment and levels are left out. Its PAW file is pslibrary's, regenerated with an added f projector that was set by agreement with VASP.", "The gap in r²SCAN+rVV10 is typically 20 to 30% too narrow, by our tests."], "values": {"sites": {"Ho": {"Vzz_1e21_V_per_m2": null}, "Cd": {"Vzz_1e21_V_per_m2": 0.0}, "S": {"Vzz_1e21_V_per_m2": 5.69, "asymmetry": 0.0, "Vzz_axis": "along ⟨111⟩ (towards a neighbouring Cd)", "isotope": "33S", "quadrupole_coupling_size_MHz": 9.55, "highest_NQR_line_MHz": 4.78}}}, "structure": {"origin_choice": 2, "cell": {"a": 11.147}, "sites": [["Ho", "16c", 0, 0, 0], ["Cd", "8b", 0.375, 0.375, 0.375], ["S", "32e", 0.243, 0.243, 0.243]], "relaxed_in": "r²SCAN+rVV10", "starting_structure": "a calculated one from the Materials Project"}, "ground_state": {"method": "r²SCAN+rVV10", "program": "our DFT code", "energy_above_hull_meV_per_atom": 4, "magnetic_order_without_4f_moments": "none"}, "notes_on_the_results": {"notes": ["In 10²¹ V/m², Vzz comes out as −0.43 (asymmetry 0.00) at Ho. That isn't given as a value, since the 4f electrons are frozen as a round shell, which leaves out their own gradient.", "Among the atoms of S, Vzz lies along 4 different directions.", "By Löwdin's projections, S's p orbital along the axis of Vzz holds 1.61 electrons, and the two across it 1.66 each on average. These counts move charge from anions to cations, so they compare only between sites with like neighbours, and to about 0.03 electron. In our tests an imbalance of under 0.2 electron followed the gradient poorly."]}, "run_times": {"this_property": ["Our DFT code, r²SCAN+rVV10 single point with electric field gradients (14 atoms, 5×5×5 k-mesh): 13 s on 4 vCPUs (AMD EPYC).", "Our DFT code, r²SCAN+rVV10 single point (14 atoms, 5×5×5 k-mesh): 13 s on 4 vCPUs (AMD EPYC).", "Together these used 1.7 vCPU-minutes."]}}